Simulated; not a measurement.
{"material": "amorphous SiO₂/largely crystalline HfO₂ with an oxide layer of 75% Rb and 25% Ti", "family": "dipole layers between amorphous silica and largely crystalline hafnia", "design": {"dopant": "Ti", "codopant": "Rb", "share": 75}, "added_cations_1e14_per_cm2": {"Rb": 5.44, "Ti": 1.81}, "method": "Learned potentials made this structure. NEP89 quenched the two films, and PET-MAD relaxed them, and then, with every mass set to 25 u, melted the middle of the stack at 5000 K, held it at 3200 K for 4.5 ps, cooled it to 1400 K in 9 ps and then to 100 K, and relaxed it. r²SCAN at 500 eV (PAW, Γ point, dipole correction) then relaxed it for up to 12 steps, towards 0.12 eV/Å. Atoms tagged 0 stayed where the potentials put them, and those tagged 2 moved as one body. The undoped stacks' and crystalline oxides' values were calculated beforehand in the DFT code, with the same PAW files. A threshold shift is the vacuum step of a blank, which is the same stack with a layer of HfO₂, less this stack's.", "check_against_measurements": "This method missed its check: for six elements, differences between mean shifts were 0.32 V off, where 0.25 was allowed and predicting no change gives 0.44. That supports a large change's direction, and not its size. The other quantities are unchecked. No measured shift was compared for Rb. Measured with Ti alone, in other stacks: about +0.25 V for 1 nm of its oxide (Maeng et al., Applied Physics Letters 96, 082905, 2010).", "limits": "There is no silicon channel, gate metal or fixed charge, and the layer was put at the interface by hand. The potentials have no explicit long-range electrostatics. PET-MAD's energies favour large dipoles more than r²SCAN's do, so it probably exaggerates differences between layers. The slab's free faces can set its gap. The melt's height is fixed by an assumed volume for each oxide, which the added thickness mostly repeats.", "note": "This is one small glass. Its step scatters from glass to glass by 0.6 to 1.2 V, depending on the layer, so only the mean of many is a prediction. A state's shares are as the DFT code divides it among the atoms, and another division would give other shares.", "zero_of_the_shifts": "The blank only adds HfO₂ to HfO₂, which should shift nothing, yet its vacuum step lies 0.26 ± 0.05 V from that of the stack with no layer, for an unknown cause. So the zero of these shifts is unsure by about that much, and those from the blank were mostly more negative than the measured ones.", "threshold_shift_of_all_cells_V": {"mean": -1.564, "standard_error": 0.106, "cells": 126, "mean_from_the_stack_with_no_layer": -1.302}, "r2SCAN": {"vacuum_step_hafnia_less_silica_eV": 2.15, "slab_gap_eV": 1.544, "highest_filled_state_shares": {"O": 0.9, "Si": 0.0, "Hf": 0.05, "Rb": 0.04, "Ti": 0.0}, "lowest_empty_state_shares": {"O": 0.65, "Si": 0.32, "Hf": 0.0, "Rb": 0.03, "Ti": 0.0}, "threshold_shift_V": -3.972, "largest_force_left_eV_per_angstrom": 0.143, "dopants": {"Rb": {"effective_coordination_number": 5.51, "oxygen_bond_angstrom": 2.912, "share_of_its_oxygens_on_Si": 0.53, "share_of_its_oxygens_on_Hf": 0.47}, "Ti": {"effective_coordination_number": 4.18, "oxygen_bond_angstrom": 1.843, "share_of_its_oxygens_on_Si": 0.22, "share_of_its_oxygens_on_Hf": 0.67}}, "Si_O_Si_bridges": 46, "oxygens_on_one_Si": 4, "O_O_bonds": 0}, "structure_from_the_learned_potentials": {"cell_angstrom": [10.5, 10.5, 29.0], "elements": "O O Si O O O O O O Si Si Si Si O O Si O Si O O O Si Si O O Si O O Si O O O O Si O Si Si O O Si O O O O O O O O Si O O O Si O O O O Si Si Si Si O Si Si O O O O O Si O O Hf O O Hf O Hf Hf O O O Hf Hf O O Hf O Hf O Hf O O O Hf O Hf O O O O O Hf O O O O O O O O O O O O O O O O Hf O O Hf Hf O O O Hf O O Hf Hf O O O Hf O O Hf Hf O Hf Hf Hf O O Rb O Rb Ti O Rb Rb O O Rb O Rb Ti", "tags": "110010010100100011101110111010101001111001101001011001010110000100111010212121212121211122222212111112212222111211112111111211222211222212212122111111111111111", "positions_angstrom": [[7.334, 4.468, 15.759], [4.503, 8.514, 9.779], [0.344, 5.976, 6.061], [9.718, 9.804, 5.25], [2.999, 2.033, 8.457], [4.152, 6.838, 7.748], [7.251, 0.693, 5.134], [8.371, 5.59, 18.166], [0.529, 8.757, 7.368], [7.227, 10.432, 11.188], [0.458, 9.596, 8.741], [3.5, 6.407, 6.321], [5.533, 5.954, 12.436], [6.832, 5.11, 6.611], [0.654, 3.058, 7.793], [5.507, 4.121, 6.48], [7.03, 10.409, 9.586], [9.449, 8.343, 11.065], [8.012, 5.444, 9.066], [6.113, 8.684, 7.754], [0.978, 2.49, 10.158], [4.095, 3.095, 9.06], [8.086, 5.452, 10.706], [4.323, 5.068, 5.864], [0.404, 8.534, 11.82], [1.664, 9.502, 11.394], [4.656, 2.596, 10.548], [5.189, 3.599, 7.988], [1.384, 1.992, 8.696], [5.562, 2.706, 5.608], [8.608, 6.43, 14.322], [8.28, 10.356, 7.337], [7.867, 1.368, 11.618], [6.818, 10.139, 8.021], [4.544, 0.043, 5.218], [1.13, 2.116, 11.7], [3.673, 3.694, 11.332], [5.742, 9.948, 11.745], [9.689, 8.979, 9.56], [5.759, 1.071, 5.771], [3.595, 9.379, 7.368], [4.338, 4.822, 12.242], [10.273, 2.468, 12.466], [9.48, 6.137, 6.991], [2.448, 2.991, 12.172], [8.721, 3.647, 7.342], [3.735, 7.748, 5.359], [1.714, 9.337, 9.759], [0.486, 8.895, 5.734], [8.544, 4.023, 11.356], [9.104, 6.741, 10.999], [1.92, 6.02, 6.539], [4.563, 8.34, 8.172], [6.605, 5.75, 11.241], [1.916, 9.595, 5.29], [6.036, 5.779, 13.915], [0.292, 7.362, 5.165], [4.631, 8.791, 11.381], [8.616, 2.673, 12.361], [8.717, 0.44, 5.866], [3.476, 9.358, 5.74], [0.119, 4.393, 5.582], [10.071, 3.192, 6.577], [7.305, 5.941, 15.034], [9.642, 1.796, 5.864], [0.574, 0.648, 8.364], [4.943, 7.437, 12.183], [3.147, 9.19, 11.916], [3.217, 4.305, 9.834], [8.234, 5.179, 7.478], [8.259, 9.244, 11.692], [5.866, 0.78, 7.367], [6.591, 5.907, 22.339], [6.678, 6.941, 16.189], [4.842, 7.02, 22.048], [6.551, 6.693, 18.182], [6.59, 4.534, 23.811], [3.206, 6.957, 18.555], [1.344, 3.243, 23.439], [3.052, 8.396, 20.094], [3.093, 4.534, 23.81], [6.592, 0.131, 20.101], [8.342, 8.494, 23.435], [3.046, 1.833, 18.081], [1.345, 9.749, 21.853], [9.688, 2.179, 16.206], [8.255, 4.235, 19.711], [9.976, 5.651, 20.25], [3.091, 5.907, 22.337], [3.092, 9.784, 23.811], [10.092, 0.66, 22.335], [10.092, 4.537, 23.812], [3.092, 2.093, 23.866], [6.592, 7.343, 23.864], [1.444, 9.719, 19.657], [1.344, 4.498, 21.855], [9.886, 6.903, 18.562], [1.28, 5.987, 18.483], [2.904, 6.736, 16.455], [6.594, 5.653, 20.132], [8.454, 0.444, 18.197], [8.34, 4.498, 21.856], [8.342, 3.243, 23.439], [2.081, 8.702, 17.921], [10.092, 2.095, 23.863], [3.091, 7.343, 23.862], [4.842, 1.772, 22.049], [10.092, 7.346, 23.863], [10.281, 8.507, 19.699], [3.075, 0.466, 20.185], [4.796, 5.574, 18.189], [8.34, 9.748, 21.851], [3.184, 1.859, 16.218], [8.116, 2.98, 17.998], [6.737, 1.538, 16.283], [10.148, 0.482, 20.212], [8.342, 7.023, 22.048], [5.105, 8.104, 18.542], [6.585, 3.011, 20.021], [6.506, 1.636, 18.393], [1.241, 0.624, 18.163], [3.155, 5.66, 20.211], [10.098, 1.878, 18.235], [6.592, 0.658, 22.339], [3.039, 3.195, 19.799], [4.75, 0.399, 18.193], [10.091, 9.786, 23.805], [1.343, 8.494, 23.435], [4.842, 9.745, 21.854], [1.344, 1.775, 22.048], [8.537, 9.731, 19.735], [1.325, 4.336, 19.677], [4.843, 4.496, 21.853], [6.593, 2.093, 23.865], [6.593, 9.784, 23.81], [4.842, 8.491, 23.438], [10.026, 3.174, 19.813], [8.342, 1.774, 22.048], [3.092, 0.658, 22.339], [4.662, 9.66, 19.755], [1.342, 7.023, 22.047], [4.82, 4.204, 19.718], [10.091, 5.909, 22.339], [4.843, 3.242, 23.437], [10.338, 7.453, 16.684], [4.932, 2.919, 18.122], [8.533, 9.114, 15.548], [1.264, 3.18, 17.968], [4.335, 4.288, 15.713], [7.971, 2.739, 15.856], [7.968, 8.088, 18.725], [1.176, 1.061, 14.858], [1.14, 6.019, 9.541], [1.79, 9.035, 14.937], [1.365, 0.526, 11.856], [0.191, 4.887, 15.569], [8.095, 2.752, 13.841], [4.54, 9.863, 15.62], [1.592, 7.986, 16.281]]}, "structure_after_r2SCAN": {"cell_angstrom": [10.5, 10.5, 29.0], "elements": "O O Si O O O O O O Si Si Si Si O O Si O Si O O O Si Si O O Si O O Si O O O O Si O Si Si O O Si O O O O O O O O Si O O O Si O O O O Si Si Si Si O Si Si O O O O O Si O O Hf O O Hf O Hf Hf O O O Hf Hf O O Hf O Hf O Hf O O O Hf O Hf O O O O O Hf O O O O O O O O O O O O O O O O Hf O O Hf Hf O O O Hf O O Hf Hf O O O Hf O O Hf Hf O Hf Hf Hf O O Rb O Rb Ti O Rb Rb O O Rb O Rb Ti", "tags": "110010010100100011101110111010101001111001101001011001010110000100111010212121212121211122222212111112212222111211112111111211222211222212212122111111111111111", "positions_angstrom": [[8.078, 5.138, 15.284], [4.485, 8.56, 9.756], [0.344, 5.976, 6.061], [9.718, 9.804, 5.25], [2.998, 2.039, 8.424], [4.152, 6.838, 7.748], [7.251, 0.693, 5.134], [8.264, 6.185, 17.837], [0.529, 8.757, 7.368], [7.211, 10.504, 11.159], [0.458, 9.596, 8.741], [3.5, 6.407, 6.321], [5.523, 6.023, 12.32], [6.832, 5.11, 6.611], [0.654, 3.058, 7.793], [5.507, 4.121, 6.48], [6.997, 10.45, 9.56], [9.414, 8.378, 11.095], [7.961, 5.506, 9.006], [6.113, 8.684, 7.754], [0.99, 2.522, 10.138], [4.081, 3.098, 9.057], [8.042, 5.542, 10.638], [4.323, 5.068, 5.864], [0.376, 8.527, 11.824], [1.617, 9.55, 11.5], [4.623, 2.597, 10.54], [5.189, 3.599, 7.988], [1.385, 1.991, 8.697], [5.562, 2.706, 5.608], [8.369, 7.314, 13.646], [8.28, 10.356, 7.337], [7.826, 1.457, 11.523], [6.818, 10.139, 8.021], [4.544, 0.043, 5.218], [1.076, 2.171, 11.693], [3.652, 3.712, 11.322], [5.734, 10.003, 11.714], [9.684, 8.982, 9.549], [5.759, 1.071, 5.771], [3.595, 9.379, 7.368], [4.338, 4.861, 12.182], [10.201, 2.575, 12.391], [9.48, 6.137, 6.991], [2.407, 3.046, 12.152], [8.721, 3.647, 7.342], [3.735, 7.748, 5.359], [1.677, 9.37, 9.814], [0.486, 8.895, 5.734], [8.508, 4.1, 11.208], [9.087, 6.787, 10.897], [1.92, 6.02, 6.539], [4.563, 8.34, 8.172], [6.53, 5.841, 11.068], [1.916, 9.595, 5.29], [6.142, 5.845, 13.745], [0.292, 7.362, 5.165], [4.607, 8.865, 11.362], [8.545, 2.789, 12.248], [8.717, 0.44, 5.866], [3.476, 9.358, 5.74], [0.119, 4.393, 5.582], [10.071, 3.192, 6.577], [7.452, 6.5, 14.633], [9.642, 1.796, 5.864], [0.574, 0.648, 8.364], [4.847, 7.468, 12.099], [3.156, 9.325, 11.88], [3.209, 4.316, 9.803], [8.234, 5.179, 7.478], [8.263, 9.363, 11.636], [5.866, 0.78, 7.367], [6.476, 6.534, 21.975], [6.701, 7.357, 15.818], [4.728, 7.647, 21.684], [6.462, 7.286, 17.832], [6.475, 5.161, 23.447], [3.11, 7.541, 18.142], [1.229, 3.87, 23.075], [2.924, 8.998, 19.651], [2.978, 5.161, 23.446], [6.475, 0.731, 19.74], [8.228, 9.12, 23.071], [2.934, 2.442, 17.82], [1.23, 10.375, 21.488], [9.636, 2.598, 15.94], [8.165, 4.858, 19.39], [9.874, 6.288, 19.872], [2.976, 6.534, 21.972], [2.977, 10.411, 23.447], [9.978, 1.287, 21.971], [9.977, 5.163, 23.448], [2.978, 2.72, 23.502], [6.478, 7.97, 23.5], [1.344, 10.284, 19.264], [1.229, 5.125, 21.491], [9.785, 7.489, 18.157], [1.176, 6.576, 18.108], [2.776, 7.186, 16.049], [6.476, 6.295, 19.758], [8.312, 1.038, 17.867], [8.226, 5.125, 21.492], [8.228, 3.87, 23.075], [1.986, 9.279, 17.404], [9.978, 2.722, 23.499], [2.977, 7.97, 23.498], [4.728, 2.399, 21.684], [9.978, 7.973, 23.499], [10.175, 9.115, 19.264], [2.962, 1.066, 19.789], [4.7, 6.175, 17.81], [8.226, 10.375, 21.487], [3.033, 2.48, 15.93], [8.069, 3.582, 17.683], [6.585, 2.264, 16.008], [10.029, 1.084, 19.819], [8.227, 7.65, 21.683], [5.011, 8.711, 18.151], [6.488, 3.646, 19.672], [6.393, 2.253, 18.082], [1.143, 1.191, 17.799], [3.052, 6.293, 19.826], [9.991, 2.425, 18.034], [6.477, 1.284, 21.974], [2.924, 3.821, 19.482], [4.654, 1.005, 17.843], [9.977, 10.413, 23.441], [1.229, 9.12, 23.071], [4.727, 10.372, 21.49], [1.229, 2.402, 21.684], [8.412, 10.306, 19.38], [1.208, 4.964, 19.359], [4.728, 5.123, 21.489], [6.478, 2.72, 23.5], [6.478, 10.411, 23.446], [4.728, 9.118, 23.073], [9.914, 3.784, 19.551], [8.227, 2.401, 21.683], [2.977, 1.284, 21.975], [4.56, 10.257, 19.389], [1.227, 7.65, 21.682], [4.708, 4.838, 19.384], [9.977, 6.535, 21.975], [4.728, 3.869, 23.073], [10.242, 7.954, 16.243], [4.801, 3.522, 17.826], [8.373, 9.727, 15.273], [1.123, 3.748, 17.7], [4.305, 4.793, 15.464], [8.014, 3.311, 15.647], [7.873, 8.704, 18.294], [1.067, 1.313, 14.839], [1.285, 6.246, 9.8], [1.678, 9.318, 14.298], [1.27, 0.588, 11.856], [0.481, 5.201, 15.408], [7.917, 2.969, 13.656], [4.488, 10.634, 15.301], [1.497, 8.447, 15.804]]}, "run_times": ["melt and quench of 2 cells with the learned potential PET-MAD, 64 runs (159 atoms): 2,963 to 5,869 s each on 4 vCPUs (AMD EPYC, Intel Xeon).", "r²SCAN relaxation, 126 runs (159 atoms): 98 to 1,283 s each on 16 vCPUs (AMD EPYC, Intel Xeon).", "HSE06 single point, 4 runs (159 atoms): 597 to 708 s each on 16 vCPUs (AMD EPYC)."]}